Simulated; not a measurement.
{"formula": "VNi6Rh", "space_group": "Amm2", "property": "magnetocrystalline anisotropy and orbital moments", "method": {"name": "r²SCAN with spin–orbit coupling, in the projected form, by second variation, summed by tetrahedra, without the spins' canting", "program": "dft", "known_error": "On 20 ferromagnetic metals in our tests, given their measured structures and orders, it had the measured easy direction for 16 and the anisotropy constant within a factor of two for 10, but another order can reverse its sign. r²SCAN has no unique form for spins that can tilt. On 60 random magnets with small cells, in the DFT code but with smearing, older PAW data and coarser k-meshes, the spin–orbit part in its multicollinear form, which we trust less, differed from the projected form's by a median of 21%, and had the other sign for 6."}, "notes": ["The anisotropy is for 0 K, and includes the dipolar energy. We haven't tested the orbital moments against measurements.", "The remaining notes are on the crystal's structure and ground state.", "r²SCAN can give a metal moments that are too large, or that the real one lacks, and can choose the wrong order."], "caution": "Some of these results are doubtful; see the notes after them.", "structure": {"cell": {"a": 4.082, "b": 4.988, "c": 8.808}, "sites": [["V", "2a", 0, 0, 0], ["Ni", "2b", 0.5, 0, 0.1623], ["Ni", "2b", 0.5, 0, 0.6667], ["Ni", "4d", 0, 0.2485, 0.7505], ["Ni", "4e", 0.5, 0.2485, 0.9094], ["Rh", "2a", 0, 0, 0.5017]], "relaxed_in": "r²SCAN", "starting_structure": "a calculated one from the Alexandria database"}, "values": {"anisotropy_constant_MJ_per_m3": 0.038, "anisotropy_energy_meV_per_magnetic_atom": 0.003, "easy_axis": "b", "hard_axis": "a", "direction_is_clear_of_the_k_point_error": false, "spin_magnetisation_T": 0.31, "orbital_moments_μB": {"spins along b": {"V": -0.005, "Ni1": 0.024, "Ni2": 0.062, "Ni3": 0.032, "Ni4": 0.035, "Rh": 0.029}, "spins along c": {"V": -0.008, "Ni1": 0.027, "Ni2": 0.065, "Ni3": 0.038, "Ni4": 0.03, "Rh": 0.026}}}, "ground_state": {"method": "r²SCAN", "program": "dft", "energy_above_hull_meV_per_atom": 83, "magnetic_order": "ferrimagnetic"}, "notes_on_the_results": {"notes": ["In the calculated order, spins are parallel out to 2.48 Å, and opposed in all of the Rh–V pairs at 2.49 Å and in none of the Ni2–Ni3 pairs at 2.50 Å. That leaves out the Ni atoms with smaller moments. An element's sites are numbered as they come in the structure. The real crystal's pattern can be another.", "Spin–orbit coupling is added to the collinear state by second variation. In r²SCAN the spin moments within atomic spheres are V −0.77, Ni1 0.35, Ni2 0.80, Ni3 0.46, Ni4 0.51, Rh 0.44 μB. The magnetic atoms are taken to be those of V, Ni2, Ni3, Ni4 and Rh.", "The easiest direction comes out as b. Spins along c cost 0.0030 meV per magnetic atom more, and along a, the hardest, 0.0072. The barrier between the first two is K = 0.038 MJ/m³, to within about 0.043 from the k-points and how they are summed. K is too near its error, so which direction is easier isn't settled.", "In meV per magnetic atom, the energy along c less that along b is made of +0.0033 from spin–orbit coupling in second variation with smearing, −0.0001 from removing the smearing and −0.0002 from the dipolar fields between the atoms (without a sample's shape). Half the change in each element's spin–orbit energy is V −0.0015, Ni +0.0189, Rh −0.0135. That splits what two elements cause together equally between them, and would add up to the first part if second order were exact.", "Orbital moments are means over a site's atoms, projected on orthogonalised (Löwdin) atomic orbitals, in second variation, and positive where parallel to the atom's spin.", "The anisotropy field 2|K|/M would be 0.309 T and the hardness 0.71, but no field, magnetic hardness or energy product is given as a value, since K's sign isn't settled.", "The elements' parts nearly cancel, so second variation may be far off a self-consistent result.", "The dipolar part is summed over the spin density of the run without spin–orbit coupling. It leaves out each atom's field on itself, taking an atom to be all the points that lie nearest to it.", "In its projected form, r²SCAN sees the spin density only along the direction that is being tested, so a tilt of the spins away from that direction has no exchange field. Symmetry lets the spins cant when they lie along some of these directions. The projected form leaves out the energy of that canting, which can exceed the whole anisotropy, and reverse its sign.", "The finest k-mesh has 13,824 points. The directions' energies are summed on it by tetrahedra, which have no smearing but converge more slowly with the k-mesh. The density, the spin and orbital moments and the elements' shares have a Gaussian smearing of 0.1 eV. The PAW data and the cutoff, of 528 eV, are the defaults of the DFT code."]}, "run_times": {"this_property": ["r²SCAN single point (8 atoms, 512 k-points, spin-polarised): 86 s on 4 vCPUs (Intel Xeon).", "NumPy and SciPy, dipolar sum over the spin density: 3 s on 4 vCPUs (Intel Xeon).", "r²SCAN single point with force-theorem magnetic anisotropy, continued from the converged state, 2 runs (8 atoms, 512 k-points, spin-polarised): 10 min (4,096-point k-mesh for the non-self-consistent bands) and 20 min (13,824-point k-mesh for the non-self-consistent bands) on 4 vCPUs (Intel Xeon).", "Together these used 2.1 vCPU-hours."]}}